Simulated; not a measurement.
{"formula": "Cu3Zn5", "space_group": "Cmmm", "property": "Bader charges", "method": {"name": "r²SCAN, with Bader's analysis of the density", "program": "our DFT code", "known_error": "In our tests on over 100 crystals, our DFT code's and VASP's mean charges of an element differed by 0.01 e in the median, and by about 0.3 e at most, in perchlorates, where our DFT code's match a calculation with all the electrons."}, "notes": ["Sites are numbered by element in the order of the structure's list, and are given only where an element's atoms differ by 0.05 e or more.", "A Bader charge is not an oxidation state: in a salt it's usually smaller, and in an alloy it also counts how the atoms share the space.", "Our own script averages the atoms' charges, and gives any maximum of the density on a bond between two like atoms of a non-metal or metalloid to those atoms.", "Electrons between the atoms, as in an electride, count as an atom's unless the density has a maximum there."], "values": {"mean_charges_e": {"Cu": -0.19, "Zn": 0.11}, "charges_of_unlike_sites_e": {"Zn1": 0.04, "Zn2": 0.13, "Zn3": 0.13}, "mean_basin_volumes_Å3": {"Cu": 12.9, "Zn": 12.7}}, "structure": {"cell": {"a": 5.89, "b": 8.331, "c": 4.164}, "sites": [["Cu", "2a", 0, 0, 0], ["Cu", "4j", 0, 0.2534, 0.5], ["Zn", "2b", 0.5, 0, 0], ["Zn", "4e", 0.25, 0.25, 0], ["Zn", "4h", 0.2393, 0, 0.5]], "relaxed_in": "r²SCAN", "starting_structure": "a calculated one from the Alexandria database"}, "ground_state": {"method": "r²SCAN", "program": "our DFT code", "energy_above_hull_meV_per_atom": 43, "magnetic_order": "none"}, "run_times": {"this_property": ["Our DFT code, r²SCAN single point with Bader charges (8 atoms, 864 k-points): 65 s on 4 vCPUs (Intel Xeon)."]}}